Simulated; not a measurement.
{"material": "amorphous SiO₂/largely crystalline HfO₂ with an oxide layer of 50% Gd and 50% Zr", "family": "dipole layers between amorphous silica and largely crystalline hafnia", "design": {"dopant": "Gd", "codopant": "Zr", "share": 50}, "added_cations_1e14_per_cm2": {"Gd": 3.63, "Zr": 3.63}, "method": "Learned potentials made this structure. NEP89 quenched the two films, and PET-MAD relaxed them, and then, with every mass set to 25 u, melted the middle of the stack at 5000 K, held it at 3200 K for 4.5 ps, cooled it to 1400 K in 9 ps and then to 100 K, and relaxed it. r²SCAN in VASP at 420 eV (PAW, Γ point, dipole correction) then relaxed it for up to 12 steps, towards 0.12 eV/Å. Atoms tagged 0 stayed where the potentials put them, and those tagged 2 moved as one body. A threshold shift is the vacuum step of a blank, which is the same stack with a layer of HfO₂, less this stack's. The learned potential is poor for open 4f shells, so it melted Y in place of Gd, and only the DFT relaxation tells the two apart. There Gd is trivalent, with its 4f electrons held in the core, so their levels are left out of the gap. Our DFT code has no PAW file of Eu, Gd or Yb with 4f in the core, so VASP calculated these cells. The undoped ones are our DFT code's.", "check_against_measurements": "This method missed its check: for six elements, differences between mean shifts were 0.32 V off, where 0.25 was allowed and predicting no change gives 0.44. That supports a large change's direction, and not its size. The other quantities are unchecked. Measured with Gd alone, in other stacks: about −0.35 V from a cap of unknown dose, though +0.11 V without the gate's silicon overlayer (Caraveo-Frescas et al., Applied Physics Letters, 2012). No measured shift was compared for Zr.", "limits": "There is no silicon channel, gate metal or fixed charge, and the layer was put at the interface by hand. The potentials have no explicit long-range electrostatics. PET-MAD's energies favour large dipoles more than r²SCAN's do, so it probably exaggerates differences between layers. The slab's free faces can set its gap. The melt's height is fixed by an assumed volume for each oxide, which the added thickness mostly repeats.", "note": "This is one small glass. Its step scatters from glass to glass by 0.6 to 1.2 V, depending on the layer, so only the mean of many is a prediction. A state's shares are of its weight inside VASP's PAW spheres, and another division would give other shares.", "zero_of_the_shifts": "The blank only adds HfO₂ to HfO₂, which should shift nothing, yet its vacuum step lies 0.26 ± 0.05 V from that of the stack with no layer, for an unknown cause. So the zero of these shifts is unsure by about that much, and those from the blank were mostly more negative than the measured ones. This layer's mean shift is negative from the blank and positive from the stack with no layer, so the calculation doesn't show which way it moves a threshold.", "threshold_shift_of_all_cells_V": {"mean": -0.202, "standard_error": 0.063, "cells": 128, "mean_from_the_stack_with_no_layer": 0.063}, "r2SCAN": {"vacuum_step_hafnia_less_silica_eV": -0.862, "slab_gap_eV": 4.04, "highest_filled_state_shares": {"O": 0.91, "Si": 0.0, "Hf": 0.08, "Gd": 0.0, "Zr": 0.01}, "lowest_empty_state_shares": {"O": 0.11, "Si": 0.0, "Hf": 0.88, "Gd": 0.0, "Zr": 0.01}, "threshold_shift_V": -0.813, "largest_force_left_eV_per_angstrom": 0.461, "dopants": {"Gd": {"effective_coordination_number": 5.85, "oxygen_bond_angstrom": 2.326, "share_of_its_oxygens_on_Si": 0.37, "share_of_its_oxygens_on_Hf": 0.53}, "Zr": {"effective_coordination_number": 5.03, "oxygen_bond_angstrom": 2.072, "share_of_its_oxygens_on_Si": 0.43, "share_of_its_oxygens_on_Hf": 0.52}}, "Si_O_Si_bridges": 42, "oxygens_on_one_Si": 12, "O_O_bonds": 0}, "structure_from_the_learned_potentials": {"cell_angstrom": [10.5, 10.5, 29.0], "elements": "O O O Si O O O Si Si Si O O O O Si O O O O O O O O O O Si Si O O O Si Si O Si O O Si O O O Si Si Si O Si O O Si O O O O O O O O Si O Si O O Si Si O Si O Si Si O Si O O O Hf O O Hf O O Hf O O O Hf O O Hf Hf Hf O O Hf Hf O O O Hf Hf O O O O O O O Hf O Hf Hf Hf O O O O O O O Hf O O Hf O O Hf O Hf O O O Hf Hf O Hf O O O O O O O O Hf Hf O O Gd Gd O O O Gd Zr O O O O O Gd Zr O Zr O Zr O O O", "tags": "1001110110101101100000101001101011100010000010100111001000101100001101112212211111121222211122112122221221111212122211112211211111112121122221211111111111111111111111", "positions_angstrom": [[8.301, 10.367, 11.586], [8.244, 7.063, 5.026], [1.873, 1.411, 6.845], [2.266, 6.455, 14.344], [1.753, 8.024, 11.536], [2.271, 6.064, 10.002], [1.326, 9.439, 7.114], [7.07, 6.514, 10.96], [0.244, 3.003, 9.286], [7.905, 9.722, 8.321], [4.262, 3.854, 10.439], [9.821, 8.393, 6.304], [8.015, 6.087, 12.22], [8.647, 7.523, 18.345], [4.308, 3.884, 6.234], [1.83, 2.071, 12.978], [5.784, 6.374, 14.867], [9.495, 9.501, 8.651], [7.973, 9.884, 5.111], [5.726, 4.216, 5.511], [7.394, 2.097, 5.378], [3.8, 10.243, 7.339], [10.087, 0.771, 13.155], [7.485, 3.846, 7.427], [7.568, 5.721, 9.536], [7.238, 3.66, 5.815], [0.405, 1.994, 6.594], [9.9, 3.261, 13.237], [5.552, 6.351, 11.493], [1.698, 5.361, 7.581], [4.539, 0.351, 12.405], [2.68, 9.256, 7.962], [1.829, 3.384, 9.182], [1.972, 9.53, 11.043], [0.001, 2.487, 10.864], [7.784, 0.582, 7.44], [1.443, 4.853, 6.05], [3.001, 4.612, 5.54], [4.968, 3.955, 12.979], [8.394, 4.509, 5.036], [8.338, 4.94, 8.285], [3.43, 1.327, 7.235], [1.965, 6.646, 8.52], [0.536, 7.417, 8.577], [7.002, 9.599, 11.025], [4.382, 4.26, 7.838], [9.564, 4.207, 9.246], [0.031, 8.687, 7.707], [7.431, 8.528, 7.283], [2.445, 9.636, 9.506], [3.106, 10.224, 11.949], [5.712, 9.761, 11.988], [0.649, 3.451, 5.958], [0.347, 5.81, 5.247], [6.851, 10.08, 9.485], [4.195, 2.248, 6.147], [9.213, 5.822, 5.562], [9.158, 5.789, 7.189], [5.342, 3.236, 11.544], [9.852, 1.128, 5.714], [4.396, 0.729, 13.976], [0.307, 2.111, 12.534], [8.248, 0.815, 5.887], [3.086, 7.684, 7.901], [8.273, 8.459, 5.867], [10.147, 2.132, 7.99], [1.584, 6.423, 11.459], [3.536, 3.449, 9.076], [3.798, 1.894, 8.707], [9.759, 9.99, 12.195], [0.494, 10.186, 11.121], [7.375, 8.059, 10.73], [9.203, 1.011, 21.698], [5.28, 9.848, 22.399], [2.186, 6.134, 20.559], [4.006, 2.705, 23.597], [5.479, 6.168, 22.086], [1.224, 2.824, 15.804], [9.552, 7.89, 21.343], [1.576, 4.267, 19.766], [3.135, 3.371, 18.716], [7.207, 6.893, 21.002], [1.823, 2.385, 20.618], [2.899, 7.731, 23.343], [0.126, 8.471, 16.929], [1.111, 4.381, 21.904], [5.373, 2.635, 22.056], [7.833, 0.968, 23.235], [0.442, 6.377, 21.886], [1.536, 5.188, 17.818], [9.394, 0.492, 16.805], [8.687, 9.053, 16.845], [2.659, 4.384, 23.206], [3.46, 9.686, 23.792], [8.986, 3.772, 21.386], [5.838, 9.372, 20.333], [0.041, 2.579, 22.163], [2.785, 3.987, 16.66], [6.078, 8.116, 22.888], [6.928, 5.956, 23.584], [3.865, 4.288, 21.561], [6.393, 4.354, 21.679], [4.722, 4.683, 17.249], [8.793, 9.489, 23.197], [1.205, 8.326, 22.434], [3.216, 7.698, 19.706], [6.893, 4.589, 18.754], [4.955, 7.983, 16.038], [4.982, 4.413, 19.199], [8.054, 7.59, 22.758], [2.231, 10.182, 15.783], [9.202, 2.638, 23.716], [3.565, 8.2, 17.564], [1.528, 2.714, 23.768], [1.629, 6.139, 23.647], [1.183, 0.722, 22.228], [6.181, 7.191, 17.438], [6.81, 7.837, 19.237], [7.262, 2.877, 15.944], [10.499, 3.073, 19.013], [10.29, 9.818, 21.635], [3.933, 7.758, 21.685], [2.943, 9.753, 19.621], [6.481, 0.694, 19.426], [6.217, 0.025, 23.974], [1.851, 9.433, 17.604], [10.236, 10.084, 19.67], [5.224, 2.459, 20.004], [8.624, 5.174, 14.813], [3.172, 1.3, 19.564], [8.73, 4.047, 19.324], [3.463, 7.556, 14.508], [7.965, 4.282, 23.082], [3.794, 2.364, 15.942], [6.496, 0.907, 21.67], [4.938, 6.403, 19.784], [5.979, 9.598, 15.833], [6.727, 2.72, 23.565], [9.358, 6.014, 23.094], [3.883, 0.909, 21.721], [4.084, 5.996, 23.605], [10.031, 1.144, 18.55], [2.758, 1.104, 23.367], [10.224, 5.561, 19.872], [6.894, 3.484, 11.242], [5.683, 1.273, 15.965], [8.903, 4.225, 11.535], [8.129, 1.966, 19.107], [9.719, 8.565, 12.865], [7.414, 9.722, 18.384], [6.932, 5.135, 16.446], [9.312, 6.844, 13.866], [2.6, 5.984, 12.724], [2.942, 5.167, 15.06], [9.183, 4.86, 17.437], [8.422, 7.931, 15.269], [4.99, 0.868, 18.139], [9.425, 3.314, 15.477], [10.461, 6.585, 18.027], [0.16, 5.79, 11.764], [4.754, 5.866, 13.258], [1.362, 7.801, 18.917], [2.444, 1.381, 14.837], [0.727, 6.686, 14.629], [1.626, 0.91, 18.2], [4.96, 1.664, 11.578]]}, "structure_after_r2SCAN": {"cell_angstrom": [10.5, 10.5, 29.0], "elements": "O O O Si O O O Si Si Si O O O O Si O O O O O O O O O O Si Si O O O Si Si O Si O O Si O O O Si Si Si O Si O O Si O O O O O O O O Si O Si O O Si Si O Si O Si Si O Si O O O Hf O O Hf O O Hf O O O Hf O O Hf Hf Hf O O Hf Hf O O O Hf Hf O O O O O O O Hf O Hf Hf Hf O O O O O O O Hf O O Hf O O Hf O Hf O O O Hf Hf O Hf O O O O O O O O Hf Hf O O Gd Gd O O O Gd Zr O O O O O Gd Zr O Zr O Zr O O O", "tags": "1001110110101101100000101001101011100010000010100111001000101100001101112212211111121222211122112122221221111212122211112211211111112121122221211111111111111111111111", "positions_angstrom": [[8.445, 10.338, 11.595], [8.244, 7.063, 5.026], [1.873, 1.411, 6.845], [2.454, 6.373, 14.226], [1.765, 8.0, 11.497], [2.279, 6.024, 9.973], [1.326, 9.439, 7.114], [7.129, 6.551, 10.79], [0.242, 3.026, 9.262], [7.905, 9.722, 8.321], [4.303, 3.799, 10.433], [9.821, 8.393, 6.304], [8.073, 6.129, 12.029], [8.848, 7.347, 17.942], [4.308, 3.884, 6.234], [2.119, 1.808, 12.701], [5.982, 6.427, 14.518], [9.495, 9.501, 8.651], [7.973, 9.884, 5.111], [5.726, 4.216, 5.511], [7.394, 2.097, 5.378], [3.8, 10.243, 7.339], [10.17, 0.902, 13.17], [7.485, 3.846, 7.427], [7.5, 5.756, 9.392], [7.238, 3.66, 5.815], [0.405, 1.994, 6.594], [10.467, 3.31, 13.113], [5.601, 6.396, 11.285], [1.698, 5.361, 7.581], [4.727, 0.208, 12.284], [2.68, 9.256, 7.962], [1.84, 3.41, 9.166], [2.055, 9.499, 11.046], [0.073, 2.404, 10.786], [7.784, 0.582, 7.44], [1.443, 4.853, 6.05], [3.001, 4.612, 5.54], [5.168, 3.88, 12.88], [8.394, 4.509, 5.036], [8.338, 4.94, 8.285], [3.43, 1.327, 7.235], [1.965, 6.646, 8.52], [0.536, 7.417, 8.577], [7.171, 9.571, 10.982], [4.382, 4.26, 7.838], [9.561, 4.225, 9.274], [0.031, 8.687, 7.707], [7.431, 8.528, 7.283], [2.393, 9.659, 9.486], [3.326, 10.03, 11.855], [5.907, 9.626, 11.966], [0.649, 3.451, 5.958], [0.347, 5.81, 5.247], [6.906, 10.159, 9.504], [4.195, 2.248, 6.147], [9.213, 5.822, 5.562], [9.158, 5.789, 7.189], [5.443, 3.13, 11.442], [9.852, 1.128, 5.714], [4.658, 0.518, 13.858], [0.594, 2.048, 12.374], [8.248, 0.815, 5.887], [3.086, 7.684, 7.901], [8.273, 8.459, 5.867], [10.147, 2.132, 7.99], [1.625, 6.409, 11.417], [3.541, 3.448, 9.07], [3.798, 1.894, 8.707], [9.859, 10.037, 12.318], [0.622, 10.213, 11.276], [7.557, 8.073, 10.546], [9.447, 0.838, 21.222], [5.523, 9.675, 21.923], [2.416, 5.976, 20.097], [4.249, 2.532, 23.121], [5.722, 5.995, 21.61], [1.549, 2.656, 15.52], [9.794, 7.727, 20.871], [1.782, 4.125, 19.277], [3.409, 3.224, 18.332], [7.454, 6.702, 20.562], [1.958, 2.209, 20.105], [3.143, 7.558, 22.867], [0.232, 8.45, 16.54], [1.355, 4.208, 21.428], [5.616, 2.462, 21.58], [8.077, 0.795, 22.758], [0.685, 6.204, 21.41], [1.779, 5.014, 17.378], [9.513, 0.396, 16.377], [8.732, 8.921, 16.432], [2.903, 4.211, 22.73], [3.704, 9.513, 23.316], [9.24, 3.594, 20.901], [6.061, 9.197, 19.896], [0.284, 2.406, 21.687], [3.106, 3.839, 16.326], [6.322, 7.944, 22.412], [7.171, 5.783, 23.108], [4.109, 4.115, 21.085], [6.637, 4.181, 21.203], [5.018, 4.547, 16.863], [9.037, 9.316, 22.721], [1.448, 8.153, 21.958], [3.459, 7.525, 19.238], [7.193, 4.529, 18.335], [5.262, 7.983, 15.69], [5.285, 4.253, 18.786], [8.298, 7.417, 22.282], [2.403, 9.961, 15.404], [9.445, 2.465, 23.24], [3.83, 8.121, 17.152], [1.772, 2.541, 23.292], [1.873, 5.967, 23.171], [1.427, 0.549, 21.752], [6.361, 7.132, 17.073], [7.064, 7.671, 18.857], [7.511, 2.798, 15.577], [10.714, 2.91, 18.42], [10.534, 9.645, 21.159], [4.176, 7.585, 21.209], [3.109, 9.571, 19.202], [6.716, 0.544, 19.042], [6.46, -0.148, 23.498], [2.01, 9.263, 17.224], [10.564, 9.91, 19.202], [5.548, 2.318, 19.54], [8.805, 4.844, 14.15], [3.341, 1.108, 19.101], [8.999, 3.899, 18.862], [3.628, 7.505, 14.292], [8.209, 4.109, 22.606], [4.088, 2.212, 15.654], [6.74, 0.734, 21.194], [5.186, 6.243, 19.346], [6.626, 9.443, 15.544], [6.97, 2.548, 23.088], [9.601, 5.841, 22.618], [4.126, 0.736, 21.244], [4.328, 5.823, 23.129], [10.215, 0.971, 18.111], [3.002, 0.932, 22.891], [10.453, 5.382, 19.357], [6.987, 3.352, 11.09], [6.039, 1.189, 15.651], [8.923, 4.13, 11.753], [8.357, 1.814, 18.674], [9.78, 8.666, 13.104], [7.747, 9.577, 18.095], [7.245, 5.121, 15.998], [9.527, 6.676, 13.637], [2.675, 5.913, 12.585], [3.26, 5.083, 14.78], [9.44, 4.709, 16.903], [8.6, 7.281, 15.26], [5.207, 0.637, 17.771], [9.731, 3.08, 15.244], [10.649, 6.469, 17.438], [0.176, 5.878, 11.8], [4.849, 5.809, 13.04], [1.632, 7.549, 18.353], [2.692, 1.206, 14.609], [0.92, 6.509, 14.63], [1.85, 0.758, 17.741], [5.075, 1.55, 11.474]]}, "run_times": ["melt and quench of 2 cells with the learned potential PET-MAD, 64 runs (166 atoms): 2,068 to 4,930 s each on 4 vCPUs (AMD EPYC, Intel Xeon).", "r²SCAN relaxation in VASP, 128 runs (166 atoms): 1,004 to 11,550 s each on 16 vCPUs (AMD EPYC, Intel Xeon).", "HSE06 single point in VASP, 4 runs (166 atoms): 1,607 to 2,056 s each on 16 vCPUs (AMD EPYC, Intel Xeon)."]}